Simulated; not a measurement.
{"formula": "InTaOBr2Cl2", "space_group": "C2", "property": "effective masses", "method": {"name": "r²SCAN+rVV10 without spin–orbit coupling or phonons, as the bare bands' conductivity masses, averaged over each edge's carriers at 300 K", "program": "The DFT code and BoltzTraP2 26.3.1", "known_error": "In our tests against HSE06 with spin–orbit coupling, r²SCAN's mean masses were 8% off for the electrons of 12 semiconductors and 13% off for the holes of nine, which were mostly too light."}, "notes": ["The layers lie in the bc plane.", "A carrier's mass is the harmonic mean over directions.", "The distance to the next band is the least at one k-point, among the states within 0.1 eV of the edge.", "Values are capped at 50 mₑ. A heavier mass is only rough, and the interpolation's noise can make it far too light.", "Coordinates of k are in the reciprocal axes of the conventional cell.", "The remaining notes are on the crystal's structure and ground state.", "The gap of a halide in r²SCAN+rVV10 is typically 25 to 35% too narrow, by our tests."], "structure": {"cell": {"a": 12.564, "b": 3.868, "c": 7.585, "beta": 107.63}, "sites": [["In", "2a", 0, 0, 0], ["Ta", "2b", 0, 0.4896, 0.5], ["O", "2b", 0, 0.0119, 0.5], ["Br", "4c", 0.1531, 0.5185, 0.8102], ["Cl", "4c", 0.1358, 0.5198, 0.339]], "relaxed_in": "r²SCAN+rVV10", "starting_structure": "a calculated one from the Open Quantum Materials Database"}, "values": {"electron_mass_mₑ": 0.84, "electron_masses_by_direction_mₑ": {"along c": 0.42, "along b": 0.85, "normal to the bc plane": "over 50"}, "electron_mass_within_layers_mₑ": 0.56, "electron_density_of_states_mass_mₑ": 2.6, "effective_density_of_conduction_states_at_300_K_per_cm3": 1e+20, "conduction_bottom_at": "zone-boundary point k = (0.5, 0.5, 0)", "distance_to_the_next_conduction_band_eV": 2.2, "hole_mass_mₑ": 0.95, "hole_masses_by_direction_mₑ": {"along c": 0.35, "along b": 4.8, "normal to the bc plane": 18}, "hole_mass_within_layers_mₑ": 0.65, "hole_density_of_states_mass_mₑ": 2.6, "effective_density_of_valence_states_at_300_K_per_cm3": 1.1e+20, "valence_top_at": "zone-boundary point k = (0, 0, 0.5)", "distance_to_the_next_valence_band_eV": 0.81}, "ground_state": {"method": "r²SCAN+rVV10", "program": "dft", "energy_above_hull_meV_per_atom": 35, "magnetic_order": "none"}, "notes_on_the_results": {"notes": ["Electrons, whose edge lies at the zone-boundary point k = (0.5, 0.5, 0): 0.42 mₑ along c, 0.85 along b and 310 normal to the bc plane, with a harmonic mean of 0.84. Within the layers the mass runs from 0.42 mₑ along c to 0.85 along b, with a harmonic mean of 0.56. Their density-of-states mass, with all bands and valleys, is 2.57 mₑ. At the edge's own wavevector, the next band lies 2.29 eV higher. Among the states within 0.1 eV of the edge, that vertical distance falls to about 2.20 eV."]}, "run_times": {"this_property": ["r²SCAN+rVV10 single point with band energies, 2 runs (7 atoms, 60 k-points): 23 s (bands at 1 k-point) and 29 s (bands at 86 k-points) on 4 vCPUs (Intel Xeon).", "r²SCAN+rVV10 single point with band energies, 4 runs (7 atoms, 60 k-points): from 6 s (bands at 320 k-points) to 16 s (bands at 301 k-points) on 16 vCPUs, summing to 47 s.", "BoltzTraP2, band interpolation and Boltzmann transport (7 atoms, 2 bands, 614 irreducible k-points): 6 s on 4 vCPUs (AMD EPYC).", "Together these used 16 vCPU-minutes."]}}